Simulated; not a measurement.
{"formula": "Lu6Ni2Ga", "space_group": "Immm", "property": "orbital make-up of the electronic states", "method": {"name": "r²SCAN, with Löwdin's projections of the states", "program": "our DFT code", "known_error": "In our tests on 61 crystals, our DFT code and VASP agreed within 0.05 eV on a centre and 1 point on a share nine times in ten, but another choice of orbitals often changes a share by 10 to 60% of itself, and typically moves a centre by 0.1 eV, or by 0.3 for an early metal's d and 0.7 for a metal's p."}, "notes": ["Our DFT code projects the states on free atoms' orbitals, made orthogonal by Löwdin's method, and our own script averages over energy, so counts and shares are approximate.", "A shell's centre is the mean energy of the middle 80% of its filled states, over all its element's atoms, and its marks are the means around their 10% and 90% points. Its count includes its share of the bonds, so a formally empty shell has one too.", "Energies are from the Fermi level, and states are counted down to −12 eV, or −17 for Lu 5d, Ga 4s and Ga 4p. A shell may have gaps between its marks, so its centre is a mean and needn't be a level. Weight in a distant band can pull a mark far out, and the centre too.", "Densities of states are of both spins, and are converged to about 5%, except beside narrow peaks and in dips. Those at the Fermi level are averaged over about 0.1 eV, so beside a steep edge they take in its tail.", "The rest of the states lies in shells that aren't named, such as most elements' outer s, or in no orbital, as between the atoms. Most metals' empty p shells aren't projected on, so their neighbours' counts and shares take in part of that weight.", "The d shell of Lu is wide enough to take in part of the neighbours' states, so its weight in the filled states and at the Fermi level can be too high.", "r²SCAN puts Lu's filled 4f levels too high, so their centre is too shallow.", "These states are calculated without spin–orbit coupling, which would split Lu 4f."], "structure": {"cell": {"a": 9.072, "b": 9.244, "c": 9.605}, "sites": [["Lu", "8l", 0, 0.3018, 0.2372], ["Lu", "8m", 0.1966, 0, 0.1735], ["Lu", "8n", 0.2815, 0.3191, 0], ["Ni", "4g", 0, 0.1497, 0], ["Ni", "4i", 0, 0, 0.3787], ["Ga", "2b", 0, 0.5, 0.5], ["Ga", "2d", 0.5, 0, 0.5]], "relaxed_in": "r²SCAN", "starting_structure": "a calculated one from the Materials Project"}, "values": {"filled_shells": {"Lu 5d": {"electrons_per_atom": 2.1, "centre_eV": -1.82, "lower_mark_eV": -4.2, "upper_mark_eV": -0.3}, "Lu 4f": {"electrons_per_atom": 14.0, "centre_eV": -4.96, "lower_mark_eV": -5.1, "upper_mark_eV": -4.8}, "Ni 3d": {"electrons_per_atom": 8.8, "centre_eV": -2.21, "lower_mark_eV": -3.0, "upper_mark_eV": -1.3}, "Ga 4s": {"electrons_per_atom": 1.1, "centre_eV": -6.44, "lower_mark_eV": -7.4, "upper_mark_eV": -3.3}, "Ga 4p": {"electrons_per_atom": 2.6, "centre_eV": -2.05, "lower_mark_eV": -4.2, "upper_mark_eV": -0.6}}, "states_at_the_fermi_level_per_eV_per_atom": 0.7, "mean_states_per_eV_per_atom_in_ranges_from_the_fermi_level": {"−1.5 to 0 eV": 0.77, "−0.3 to 0 eV": 0.71, "0 to 0.3 eV": 0.64, "0 to 1.5 eV": 0.93}, "shares_at_the_fermi_level_percent": {"Lu 5d": 68, "Ni 3d": 11, "Ga 4p": 4, "the rest": 16}, "states_at_the_fermi_level_per_eV_per_atom_of_its_element": {"Lu 5d": 0.71, "Lu 4f": 0.002, "Ni 3d": 0.36, "Ga 4s": 0.022, "Ga 4p": 0.24}}, "ground_state": {"method": "r²SCAN", "program": "our DFT code", "energy_above_hull_meV_per_atom": 0, "magnetic_order": "none"}, "notes_on_the_results": {"notes": ["Within 1.5 eV of the Fermi level the density of states, per eV and atom and averaged over about 0.1 eV, is highest (1.31) at +1.45 eV. Within 1.5 eV of the Fermi level it is lowest (0.52) at −0.65 eV."]}, "run_times": {"this_property": ["Our DFT code, r²SCAN single point with density of states (18 atoms, 6×6×6 k-mesh, 10×10×10 k-mesh for the density of states): 1.9 min on 16 vCPUs (AMD EPYC)."]}}